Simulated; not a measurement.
{"material": "amorphous SiO₂/largely crystalline HfO₂ with an oxide layer of 75% Ca and 25% Mg", "family": "dipole layers between amorphous silica and largely crystalline hafnia", "design": {"dopant": "Ca", "codopant": "Mg", "share": 25}, "added_cations_1e14_per_cm2": {"Ca": 5.44, "Mg": 1.81}, "method": "Learned potentials made this structure. NEP89 quenched the two films, and PET-MAD relaxed them, and then, with every mass set to 25 u, melted the middle of the stack at 5000 K, held it at 3200 K for 4.5 ps, cooled it to 1400 K in 9 ps and then to 100 K, and relaxed it. r²SCAN at 500 eV (PAW, Γ point, dipole correction) then relaxed it for up to 12 steps, towards 0.12 eV/Å. Atoms tagged 0 stayed where the potentials put them, and those tagged 2 moved as one body. The undoped stacks' and crystalline oxides' values were calculated beforehand in the DFT code, with the same PAW files. A threshold shift is the vacuum step of a blank, which is the same stack with a layer of HfO₂, less this stack's.", "check_against_measurements": "This method missed its check: for six elements, differences between mean shifts were 0.32 V off, where 0.25 was allowed and predicting no change gives 0.44. That supports a large change's direction, and not its size. The other quantities are unchecked. No measured shift was compared for Ca.", "limits": "There is no silicon channel, gate metal or fixed charge, and the layer was put at the interface by hand. The potentials have no explicit long-range electrostatics. PET-MAD's energies favour large dipoles more than r²SCAN's do, so it probably exaggerates differences between layers. The slab's free faces can set its gap. The melt's height is fixed by an assumed volume for each oxide, which the added thickness mostly repeats.", "note": "This is one small glass. Its step scatters from glass to glass by 0.6 to 1.2 V, depending on the layer, so only the mean of many is a prediction. A state's shares are as the DFT code divides it among the atoms, and another division would give other shares.", "zero_of_the_shifts": "The blank only adds HfO₂ to HfO₂, which should shift nothing, yet its vacuum step lies 0.26 ± 0.05 V from that of the stack with no layer, for an unknown cause. So the zero of these shifts is unsure by about that much, and those from the blank were mostly more negative than the measured ones.", "threshold_shift_of_all_cells_V": {"mean": -0.756, "standard_error": 0.079, "cells": 127, "mean_from_the_stack_with_no_layer": -0.495}, "r2SCAN": {"vacuum_step_hafnia_less_silica_eV": -1.147, "slab_gap_eV": 3.699, "highest_filled_state_shares": {"O": 0.95, "Si": 0.04, "Hf": 0.0, "Mg": 0.0, "Ca": 0.01}, "lowest_empty_state_shares": {"O": 0.4, "Si": 0.0, "Hf": 0.6, "Mg": 0.0, "Ca": 0.0}, "threshold_shift_V": -0.204, "largest_force_left_eV_per_angstrom": 1.047, "dopants": {"Ca": {"effective_coordination_number": 4.87, "oxygen_bond_angstrom": 2.337, "share_of_its_oxygens_on_Si": 0.54, "share_of_its_oxygens_on_Hf": 0.58}, "Mg": {"effective_coordination_number": 4.31, "oxygen_bond_angstrom": 2.037, "share_of_its_oxygens_on_Si": 0.0, "share_of_its_oxygens_on_Hf": 1.0}}, "Si_O_Si_bridges": 44, "oxygens_on_one_Si": 8, "O_O_bonds": 0}, "structure_from_the_learned_potentials": {"cell_angstrom": [10.5, 10.5, 28.0], "elements": "O O O O Si O O Si O Si O Si O O O O O Si Si O O Si Si Si O Si O O O Si O O O Si Si O O O Si O Si O O Si O Si O O Si O O O O O Si O O O O O O Si O Si Si O O O Si O O Si O O Hf O O O O O Hf O Hf Hf O O O Hf Hf O Hf Hf O O Hf Hf O O O O O O O O O Hf O O Hf Hf O O O O O O O Hf O O O Hf Hf Hf O Hf Hf O O O Hf O O O Hf O O O Hf O Hf O Hf O O Mg Mg O O Ca O Ca O Ca Ca Ca O O O Ca", "tags": "1110101011001110101010100111111101010000011100000000000110011100111100011122121222121121222221111111221212212122121121211121112222122112211121221111111111111111", "positions_angstrom": [[8.191, 6.458, 15.669], [7.853, 8.243, 9.653], [10.298, 0.641, 11.855], [5.884, 2.443, 5.355], [0.874, 0.301, 10.685], [0.564, 1.267, 5.27], [7.958, 2.909, 12.029], [8.22, 1.629, 8.155], [9.027, 6.084, 9.008], [5.912, 6.452, 11.433], [4.979, 0.571, 7.12], [3.121, 4.092, 7.537], [8.215, 9.749, 12.102], [0.895, 7.015, 9.734], [1.308, 6.443, 12.345], [8.508, 2.124, 5.115], [9.438, 7.536, 11.632], [9.2, 8.319, 5.732], [1.511, 8.311, 8.916], [8.0, 7.351, 5.126], [5.39, 0.517, 9.834], [5.835, 0.018, 8.373], [8.032, 8.365, 11.274], [1.862, 1.843, 8.632], [3.276, 1.653, 5.486], [4.478, 7.817, 8.881], [8.161, 1.505, 9.781], [3.199, 4.842, 8.968], [4.967, 5.668, 12.436], [4.631, 1.81, 10.402], [7.27, 5.626, 11.013], [5.067, 6.876, 10.078], [7.012, 6.582, 7.403], [8.597, 5.179, 10.242], [3.934, 6.487, 6.024], [3.062, 8.454, 9.374], [9.583, 1.3, 7.352], [5.411, 6.386, 5.33], [4.66, 1.943, 6.304], [0.157, 7.94, 5.083], [6.974, 6.236, 5.802], [0.698, 9.528, 9.687], [3.255, 1.991, 9.561], [7.464, 2.764, 10.532], [1.915, 0.639, 7.54], [9.534, 1.0, 5.748], [1.792, 3.168, 7.669], [2.84, 7.321, 5.165], [8.152, 7.243, 8.363], [7.395, 0.229, 7.967], [2.162, 9.77, 5.279], [4.149, 7.168, 7.466], [7.429, 4.682, 5.483], [3.195, 5.057, 6.25], [1.643, 8.293, 5.662], [8.842, 1.151, 13.943], [5.832, 2.931, 10.362], [9.048, 9.944, 5.481], [7.467, 2.858, 7.397], [9.968, 5.103, 11.144], [2.28, 0.235, 11.466], [9.4, 10.434, 13.053], [4.41, 3.12, 7.394], [1.981, 0.748, 5.895], [2.778, 1.401, 12.581], [0.717, 1.616, 9.724], [5.568, 8.936, 8.492], [1.967, 2.785, 12.356], [7.337, 3.072, 5.789], [9.196, 7.953, 7.335], [1.437, 8.235, 7.259], [0.261, 6.598, 11.175], [7.666, 0.571, 18.586], [0.568, 8.53, 19.212], [2.224, 0.516, 22.489], [0.471, 6.914, 22.914], [3.956, 3.319, 19.222], [2.227, 9.762, 20.905], [9.228, 8.686, 17.171], [5.724, 9.77, 20.902], [9.223, 0.517, 22.487], [5.724, 7.243, 21.102], [9.224, 9.888, 18.834], [5.724, 0.519, 22.486], [5.791, 6.079, 17.048], [2.328, 8.704, 17.126], [5.724, 1.993, 21.096], [7.586, 7.25, 17.403], [7.475, 8.356, 21.385], [7.474, 4.474, 22.859], [5.723, 5.769, 22.49], [0.475, 3.102, 21.387], [3.975, 4.473, 22.862], [0.481, 3.65, 19.159], [5.254, 4.927, 15.338], [1.996, 5.155, 15.555], [5.401, 3.61, 17.041], [1.907, 6.071, 17.569], [9.71, 6.111, 17.899], [2.37, 3.617, 17.066], [0.474, 4.472, 22.859], [9.224, 7.238, 21.093], [2.404, 0.897, 17.085], [7.477, 6.916, 22.912], [0.195, 4.342, 14.95], [7.475, 3.106, 21.385], [2.224, 7.235, 21.099], [6.902, 3.961, 14.75], [3.973, 8.354, 21.389], [9.061, 4.467, 18.794], [7.474, 9.724, 22.86], [0.472, 9.722, 22.856], [7.5, 8.579, 19.246], [2.224, 1.985, 21.098], [3.57, 4.127, 14.78], [3.956, 8.635, 19.194], [3.972, 6.915, 22.917], [5.724, 4.748, 18.75], [9.225, 1.988, 21.098], [10.278, 9.349, 13.862], [4.01, 0.643, 19.049], [2.338, 4.603, 18.837], [3.973, 3.105, 21.387], [4.061, 7.37, 17.49], [7.303, 3.328, 19.254], [2.24, 10.064, 18.688], [2.223, 5.765, 22.491], [5.723, 4.521, 20.904], [3.973, 1.665, 22.913], [3.975, 9.723, 22.862], [3.976, 2.014, 17.538], [7.473, 1.666, 22.911], [9.221, 9.766, 20.902], [0.933, 7.092, 15.418], [5.808, 10.02, 18.688], [9.225, 4.515, 20.901], [0.474, 1.663, 22.917], [7.445, 5.829, 18.879], [0.483, 7.545, 17.343], [5.64, 0.978, 17.132], [9.224, 5.768, 22.485], [0.335, 0.548, 18.596], [0.475, 8.351, 21.384], [2.226, 4.514, 20.906], [8.226, 3.814, 9.57], [7.197, 2.194, 17.574], [8.7, 4.517, 15.542], [4.355, 1.686, 12.018], [4.032, 5.891, 18.926], [6.755, 2.052, 13.6], [8.855, 3.305, 17.128], [9.731, 7.17, 14.043], [3.708, 6.516, 15.653], [0.519, 2.23, 17.052], [3.069, 4.945, 11.194], [1.935, 9.298, 14.708], [6.689, 7.793, 12.002], [2.773, 0.683, 14.002], [5.797, 8.55, 17.273], [10.262, 2.996, 12.744]]}, "structure_after_r2SCAN": {"cell_angstrom": [10.5, 10.5, 28.0], "elements": "O O O O Si O O Si O Si O Si O O O O O Si Si O O Si Si Si O Si O O O Si O O O Si Si O O O Si O Si O O Si O Si O O Si O O O O O Si O O O O O O Si O Si Si O O O Si O O Si O O Hf O O O O O Hf O Hf Hf O O O Hf Hf O Hf Hf O O Hf Hf O O O O O O O O O Hf O O Hf Hf O O O O O O O Hf O O O Hf Hf Hf O Hf Hf O O O Hf O O O Hf O O O Hf O Hf O Hf O O Mg Mg O O Ca O Ca O Ca Ca Ca O O O Ca", "tags": "1110101011001110101010100111111101010000011100000000000110011100111100011122121222121121222221111111221212212122121121211121112222122112211121221111111111111111", "positions_angstrom": [[7.052, 6.37, 14.79], [7.845, 8.307, 9.586], [10.147, 0.769, 11.726], [5.884, 2.443, 5.355], [0.836, 0.361, 10.707], [0.564, 1.267, 5.27], [7.756, 2.854, 11.978], [8.22, 1.629, 8.155], [9.022, 6.116, 9.027], [5.91, 6.574, 11.368], [4.979, 0.571, 7.12], [3.121, 4.092, 7.537], [8.131, 9.819, 12.05], [0.891, 7.06, 9.826], [1.329, 6.115, 12.317], [8.508, 2.124, 5.115], [9.446, 7.617, 11.608], [9.2, 8.319, 5.732], [1.496, 8.319, 8.934], [8.0, 7.351, 5.126], [5.415, 0.514, 9.853], [5.835, 0.018, 8.373], [8.076, 8.451, 11.169], [1.862, 1.843, 8.632], [3.276, 1.653, 5.486], [4.456, 7.855, 8.851], [8.157, 1.546, 9.768], [3.204, 4.83, 8.967], [4.879, 5.926, 12.377], [4.628, 1.843, 10.294], [7.197, 5.647, 11.014], [5.112, 6.949, 10.019], [7.012, 6.582, 7.403], [8.523, 5.219, 10.232], [3.934, 6.487, 6.024], [3.053, 8.48, 9.376], [9.583, 1.3, 7.352], [5.411, 6.386, 5.33], [4.66, 1.943, 6.304], [0.157, 7.94, 5.083], [6.974, 6.236, 5.802], [0.736, 9.567, 9.729], [3.242, 1.897, 9.508], [7.374, 2.79, 10.463], [1.915, 0.639, 7.54], [9.534, 1.0, 5.748], [1.792, 3.168, 7.669], [2.84, 7.321, 5.165], [8.152, 7.243, 8.363], [7.395, 0.229, 7.967], [2.162, 9.77, 5.279], [4.149, 7.168, 7.466], [7.429, 4.682, 5.483], [3.195, 5.057, 6.25], [1.643, 8.293, 5.662], [8.665, 1.25, 13.897], [5.773, 2.981, 10.155], [9.048, 9.944, 5.481], [7.467, 2.858, 7.397], [9.862, 5.138, 11.137], [2.141, 0.301, 11.697], [9.29, 10.621, 12.96], [4.41, 3.12, 7.394], [1.981, 0.748, 5.895], [2.718, 1.702, 12.487], [0.703, 1.64, 9.704], [5.555, 8.952, 8.464], [1.812, 2.898, 11.962], [7.337, 3.072, 5.789], [9.196, 7.953, 7.335], [1.437, 8.235, 7.259], [0.222, 6.577, 11.247], [6.762, 0.481, 17.705], [-0.413, 8.46, 18.285], [1.312, 0.405, 21.52], [-0.44, 6.804, 21.944], [3.068, 3.121, 18.214], [1.316, 9.652, 19.936], [8.296, 8.541, 16.16], [4.813, 9.659, 19.932], [8.311, 0.406, 21.518], [4.813, 7.132, 20.133], [8.336, 9.807, 17.859], [4.812, 0.409, 21.516], [4.838, 5.998, 16.273], [1.413, 8.581, 16.343], [4.812, 1.882, 20.126], [6.61, 7.109, 16.646], [6.564, 8.246, 20.416], [6.563, 4.364, 21.889], [4.812, 5.658, 21.521], [-0.436, 2.991, 20.418], [3.064, 4.363, 21.893], [-0.407, 3.538, 18.159], [4.718, 5.082, 14.412], [1.26, 5.371, 14.465], [4.598, 3.455, 16.112], [1.062, 5.954, 16.635], [8.739, 6.006, 16.946], [1.646, 3.508, 15.95], [-0.438, 4.361, 21.889], [8.313, 7.127, 20.123], [1.403, 0.704, 16.029], [6.566, 6.806, 21.943], [-0.479, 4.195, 14.17], [6.563, 2.996, 20.415], [1.312, 7.124, 20.13], [6.173, 3.873, 13.999], [3.061, 8.244, 20.42], [8.168, 4.33, 17.843], [6.563, 9.614, 21.891], [-0.439, 9.611, 21.887], [6.623, 8.462, 18.285], [1.313, 1.874, 20.128], [2.982, 4.495, 13.668], [3.072, 8.561, 18.304], [3.06, 6.804, 21.948], [4.776, 4.542, 17.822], [8.314, 1.878, 20.128], [10.157, 9.562, 13.745], [3.122, 0.537, 17.828], [1.483, 4.354, 17.802], [3.062, 2.995, 20.418], [3.128, 7.23, 16.714], [6.429, 3.194, 18.326], [1.3, 10.036, 17.758], [1.312, 5.655, 21.521], [4.812, 4.41, 19.934], [3.062, 1.554, 21.944], [3.064, 9.613, 21.893], [3.115, 1.859, 16.19], [6.561, 1.556, 21.942], [8.31, 9.655, 19.933], [-0.192, 6.947, 14.583], [4.905, 9.962, 17.699], [8.313, 4.404, 19.932], [-0.438, 1.553, 21.947], [6.526, 5.666, 18.021], [-0.375, 7.373, 16.494], [4.899, 0.842, 16.045], [8.312, 5.657, 21.515], [-0.592, 0.484, 17.63], [-0.437, 8.241, 20.415], [1.315, 4.403, 19.937], [8.188, 3.854, 9.559], [6.305, 2.132, 16.689], [7.975, 4.53, 14.613], [4.297, 1.81, 11.899], [3.092, 5.707, 18.071], [6.382, 1.839, 13.436], [7.96, 3.233, 16.172], [8.44, 7.88, 13.933], [2.814, 6.792, 14.803], [-0.437, 2.168, 15.876], [2.981, 4.83, 11.254], [1.764, 9.621, 14.382], [6.752, 7.864, 11.955], [2.812, 1.303, 14.016], [4.875, 8.455, 16.362], [10.054, 3.115, 12.274]]}, "run_times": ["melt and quench of 2 cells with the learned potential PET-MAD, 64 runs (160 atoms): 1,933 to 5,438 s each on 4 vCPUs (AMD EPYC, Intel Xeon).", "r²SCAN relaxation, 127 runs (160 atoms): 93 to 488 s each on 16 vCPUs (AMD EPYC, Intel Xeon).", "HSE06 single point, 4 runs (160 atoms): 426 to 916 s each on 16 vCPUs (AMD EPYC, Intel Xeon)."]}